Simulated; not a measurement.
{"property": "binding energies and charge levels of a defect pair", "host": "β-Si₃N₄", "formula": "Si3N4", "space_group": "P6_3/m", "defect": "C on a site of Si next to an interstitial O", "symbol": "C_Si–O_i", "method": "The defects' values and the gaps are calculated by DFT, and not measured. The main ones are the hybrid HSE06's, with PBE0's and r²SCAN's beside them where those were obtained. The program is the DFT code, a plane-wave PAW code, at 420 eV, with one mean-value k-point in each supercell. In every functional the cell is held at r²SCAN's lattice, and the host's sites and the distances between them are r²SCAN's. At each charge r²SCAN relaxed many starts in the small cell (sites, bonds made or broken, spins and random moves), and the best of those in the main cell. HSE06 then relaxed the best few at the charges that might be stable, with further starts where a carrier might settle on one atom. PBE0, whose gap is wider, relaxed HSE06's lowest states again. Charged cells have Kumagai and Oba's correction (Phys. Rev. B 89, 195205), by our own code, with the static permittivity. Band edges are the perfect crystal's in the same functional, a hybrid's from a coarse mesh plus r²SCAN's change to a fine one, and they aren't shifted to the measured gap. As a check of the size, r²SCAN's lowest structures were relaxed again in the large cell. There is no spin–orbit coupling, dispersion term or vibrational energy. Each run's spin is collinear and fixed. Open shells with no net spin were tried only on dangling bonds in a covalent crystal, or where some moments had turned over by themselves. Holes on separate anions were mostly tried only with parallel spins, so their net spin is undecided.", "known_error": "Against 60 measured levels of pairs, most of them in Si and none a deep one in an oxide, this method's HSE06 missed by 0.09 eV on average and by at most 0.42, so close levels or spins may be in the wrong order, and 14 of the 60 came out metastable or at or beyond a band's edge. Against 18 measured binding energies HSE06 missed by 0.21 eV on average and by at most 0.74, nearly always binding too strongly. Other functionals' values weren't checked against measurements. Levels in wide-gap oxides and nitrides are probably less sure, since they move with the share of exact exchange. The large cell moved about 95% of r²SCAN's levels and bindings by 0.09 eV or less, though it tends to move a layered host's further. Searching 61 defects again, with three times the random moves, found a lower state in HSE06 for 5 of them, by 0.2 to 0.5 eV, and at 7 of 183 stable charges.", "definitions": "The two parts are nearest neighbours of their kinds of site, and an interstitial lies beside its partner or on an atom beside it. A binding energy is the separate parts' energy less the pair's, so it's positive where they attract. At a fixed charge the parts share it in the cheapest way that their counted states allow, which may leave a hole (h⁺) or an electron (e⁻) to the crystal. At a given Fermi level each has its own stable charge, and electrons come and go at that level. A neutral defect is the lowest of its neutral state and its charged ones with their carriers given to the crystal, at the band's edge or self-trapped. Each charge has the lowest sites, shape and spin that were found for it, so a level may join states on unlike sites. Levels are thermodynamic. Stable charges, structures and unlabelled values are HSE06's. A level at or just beyond an edge is of a localised state, and may lie inside the real gap, above all where HSE06's is too narrow. Another functional's values are for the same charges, from its own valence band, and may lie outside its own gap. They're left out where no such state was obtained in it, or its lowest isn't counted. A state isn't counted if a carrier has over 30% of its weight spread on the far half of the atoms, so shallow, hydrogen-like levels are missing, and such a donor or acceptor shows as charged across the gap. Nor is one in which the host breaks down at an extreme charge, by joining its anions with more holes than the parts bring or by further atoms leaving their sites, though most that have a milder charge's shape do count, as do most pairs with v_O at +2. Such states weren't searched in full. A state's energy is its cell's less the perfect cell's, with its electrons exchanged at the valence band's top and no reservoir for its atoms. Its nearest atoms are in Å from its middle. An atom's moment is the spin in its share of the cell, which can be a neighbour's dangling bond's. A small v is a vacancy.", "notes_with_values_in_HSE06_unless_they_name_another_method": ["Some of these results are doubtful; see the notes after them."], "band_gap_eV": {"HSE06": 5.78, "PBE0": 6.54, "r2SCAN": 4.99}, "binding_energies": {"at_fixed_charge": [{"reaction": "C_Si(+1) + O_i(+1) → C_Si–O_i(+2)", "binding_eV": {"HSE06": 1.19, "PBE0": 1.18, "r2SCAN": 1.22, "r2SCAN_in_the_large_cell": 1.21}}, {"reaction": "C_Si(0) + O_i(0) → C_Si–O_i(0)", "binding_eV": {"HSE06": 1.55, "PBE0": 1.55, "r2SCAN": 1.52, "r2SCAN_in_the_large_cell": 1.55}}, {"reaction": "C_Si(0) + O_i(-2) → C_Si–O_i(-2)", "binding_eV": {"HSE06": 1.15, "PBE0": 1.16, "r2SCAN": 1.2, "r2SCAN_in_the_large_cell": 1.19}}, {"reaction": "C_Si(-2) + O_i(-2) → C_Si–O_i(-4)", "binding_eV": {"HSE06": -0.91, "PBE0": -0.86, "r2SCAN": -0.74, "r2SCAN_in_the_large_cell": -0.75}}, {"reaction": "C_Si(-4) + O_i(-2) → C_Si–O_i(-6)", "binding_eV": {"HSE06": -1.64, "PBE0": -1.64, "r2SCAN": -1.6, "r2SCAN_in_the_large_cell": -1.57}}], "by_fermi_level_in_HSE06": [{"fermi_level": "the valence band's top", "reaction": "C_Si(+1) + O_i(+1) → C_Si–O_i(+2)", "doubt": "Undecided, since in HSE06 it would move by +1.3 eV with the rearranged states that aren't counted.", "binding_eV": {"HSE06": 1.19}}, {"fermi_level": "mid-gap", "reaction": "C_Si(0) + O_i(-2) → C_Si–O_i(-2)", "binding_eV": {"HSE06": 1.15}}, {"fermi_level": "the conduction band's bottom", "reaction": "C_Si(-4) + O_i(-2) → C_Si–O_i(-6)", "binding_eV": {"HSE06": -1.64}}], "between_neutral_defects_in_HSE06": {"binding_eV": {"HSE06": 1.55}, "with_their_carriers_in_the_crystal": []}}, "stable_charges_in_HSE06": [2, 0, -2, -4, -6], "charge_transition_levels": [{"transition": "(+2/0)", "above_valence_band_eV": {"HSE06": 0.08, "PBE0": 0.46, "r2SCAN": -0.44, "r2SCAN_in_the_large_cell": -0.44}, "below_conduction_band_in_HSE06_eV": 5.69}, {"transition": "(0/-2)", "above_valence_band_eV": {"HSE06": 2.67, "PBE0": 3.05, "r2SCAN": 1.94, "r2SCAN_in_the_large_cell": 1.94}, "below_conduction_band_in_HSE06_eV": 3.1}, {"transition": "(-2/-4)", "above_valence_band_eV": {"HSE06": 5.29, "PBE0": 5.66, "r2SCAN": 4.57, "r2SCAN_in_the_large_cell": 4.57}, "below_conduction_band_in_HSE06_eV": 0.48}, {"transition": "(-4/-6)", "above_valence_band_eV": {"HSE06": 5.76, "PBE0": 6.17, "r2SCAN": 5.15, "r2SCAN_in_the_large_cell": 5.13}, "below_conduction_band_in_HSE06_eV": 0.01}], "levels_of_metastable_charges_between": [{"transition": "(+2/+1)", "above_valence_band_eV": {"HSE06": 0.19, "r2SCAN": -0.29}, "below_conduction_band_in_HSE06_eV": 5.58}, {"transition": "(0/-1)", "above_valence_band_eV": {"HSE06": 3.15, "r2SCAN": 2.24}, "below_conduction_band_in_HSE06_eV": 2.62}, {"transition": "(-1/-2)", "above_valence_band_eV": {"HSE06": 2.19, "r2SCAN": 1.64}, "below_conduction_band_in_HSE06_eV": 3.58}, {"transition": "(-2/-3)", "above_valence_band_eV": {"HSE06": 5.6, "r2SCAN": 4.89}, "below_conduction_band_in_HSE06_eV": 0.17}, {"transition": "(-3/-4)", "above_valence_band_eV": {"HSE06": 4.98, "r2SCAN": 4.24}, "below_conduction_band_in_HSE06_eV": 0.8}, {"transition": "(-5/-6)", "above_valence_band_eV": {"HSE06": 5.66, "r2SCAN": 5.05}, "below_conduction_band_in_HSE06_eV": 0.11}], "parts_alone": {"C_Si": {"stable_charges_in_HSE06": [1, 0, -2, -4], "charge_transition_levels": [{"transition": "(+1/0)", "above_valence_band_eV": {"HSE06": 0.44, "PBE0": 0.82, "r2SCAN": -0.01, "r2SCAN_in_the_large_cell": -0.01}, "below_conduction_band_in_HSE06_eV": 5.33}, {"transition": "(0/-2)", "above_valence_band_eV": {"HSE06": 4.26, "PBE0": 4.64, "r2SCAN": 3.59, "r2SCAN_in_the_large_cell": 3.6}, "below_conduction_band_in_HSE06_eV": 1.52}, {"transition": "(-2/-4)", "above_valence_band_eV": {"HSE06": 5.4, "PBE0": 5.79, "r2SCAN": 4.72, "r2SCAN_in_the_large_cell": 4.73}, "below_conduction_band_in_HSE06_eV": 0.38}], "levels_of_metastable_charges_between": [{"transition": "(0/-1)", "above_valence_band_eV": {"HSE06": 4.32, "PBE0": 4.7, "r2SCAN": 3.55, "r2SCAN_in_the_large_cell": 3.55}, "below_conduction_band_in_HSE06_eV": 1.46}, {"transition": "(-1/-2)", "above_valence_band_eV": {"HSE06": 4.2, "PBE0": 4.59, "r2SCAN": 3.63, "r2SCAN_in_the_large_cell": 3.65}, "below_conduction_band_in_HSE06_eV": 1.58}, {"transition": "(-2/-3)", "above_valence_band_eV": {"HSE06": 5.41, "PBE0": 5.8, "r2SCAN": 4.66, "r2SCAN_in_the_large_cell": 4.7}, "below_conduction_band_in_HSE06_eV": 0.36}, {"transition": "(-3/-4)", "above_valence_band_eV": {"HSE06": 5.39, "PBE0": 5.77, "r2SCAN": 4.77, "r2SCAN_in_the_large_cell": 4.75}, "below_conduction_band_in_HSE06_eV": 0.39}]}, "O_i": {"stable_charges_in_HSE06": [1, 0, -2], "charge_transition_levels": [{"transition": "(+1/0)", "above_valence_band_eV": {"HSE06": 0.08, "PBE0": 0.46, "r2SCAN": -0.55, "r2SCAN_in_the_large_cell": -0.53}, "below_conduction_band_in_HSE06_eV": 5.7}, {"transition": "(0/-2)", "above_valence_band_eV": {"HSE06": 2.48, "PBE0": 2.86, "r2SCAN": 1.78, "r2SCAN_in_the_large_cell": 1.76}, "below_conduction_band_in_HSE06_eV": 3.3}], "levels_of_metastable_charges_between": [{"transition": "(0/-1)", "above_valence_band_eV": {"HSE06": 2.54, "PBE0": 2.92, "r2SCAN": 1.73, "r2SCAN_in_the_large_cell": 1.73}, "below_conduction_band_in_HSE06_eV": 3.24}, {"transition": "(-1/-2)", "above_valence_band_eV": {"HSE06": 2.41, "PBE0": 2.8, "r2SCAN": 1.82, "r2SCAN_in_the_large_cell": 1.79}, "below_conduction_band_in_HSE06_eV": 3.36}]}}, "states": [{"method": "HSE06", "charge": 2, "stable_for_fermi_levels_eV": [0.0, 0.08], "net_spin_μB": 0, "structure": "One C lies 0.83 Å from a 4-fold site of Si, with 3 N at 1.36 to 1.41 Å. One O lies 0.95 Å from a 3-fold site of N, with 1 N at 1.21 Å. Those two atoms are 2.23 Å apart.", "energy_eV": {"HSE06": -173.406}, "of_which_Kumagai_Oba_correction_eV": 0.838, "nearest_atoms": ["C 0.01 -1.04 0.40", "O -0.01 1.04 -0.40", "N 0.21 1.91 0.43", "N 1.37 -1.07 0.41", "N -0.68 -0.94 1.60", "N -0.65 -1.09 -0.85", "N 0.16 1.46 -2.47", "Si -1.42 2.75 0.46"], "next_state_found": {"method": "HSE06", "higher_by_eV": {"HSE06": 0.03}, "net_spin_μB": 2, "structure": "One O lies 0.65 Å from a 3-fold site of N, with 1 N at 1.22 Å and 1 Si at 1.74 Å. One C lies 0.76 Å from a 4-fold site of Si, with 3 N at 1.37 to 1.40 Å. Those two atoms are 2.53 Å apart. Of the host's other atoms, these have drawn apart: Si–N from 1.73 to 2.64 Å. Its largest moments, in μB, are 1.20 on N and 0.44 on O."}}, {"method": "HSE06", "charge": 1, "stable_for_fermi_levels_eV": null, "net_spin_μB": 1, "structure": "One C lies 0.58 Å from a 4-fold site of Si, with 3 N at 1.35 to 1.43 Å. One O lies between the sites, with 1 N at 1.31 Å. Those two atoms are 2.70 Å apart. Its largest moments, in μB, are 0.52 on O and 0.38 on N.", "energy_eV": {"HSE06": -173.211}, "of_which_Kumagai_Oba_correction_eV": 0.2}, {"method": "HSE06", "charge": 0, "stable_for_fermi_levels_eV": [0.08, 2.67], "net_spin_μB": 0, "structure": "One N lies 0.97 Å from a 4-fold site of Si, with 1 C at 1.37 Å, 1 N at 1.43 Å and 1 Si at 1.95 Å. One O lies 0.79 Å from a 3-fold site of N, with 2 Si at 1.60 to 1.67 Å. One C lies 0.46 Å from a 4-fold site of Si, with 3 N at 1.34 to 1.41 Å.", "energy_eV": {"HSE06": -173.242}, "of_which_Kumagai_Oba_correction_eV": 0, "nearest_atoms": ["N 0.70 -0.57 -0.02", "O -0.47 0.97 1.04", "C -0.23 -0.40 -1.02", "N -1.31 -1.20 -0.93", "N -0.02 0.45 -2.13", "N 1.65 -1.42 -0.66", "Si -0.14 2.51 0.76", "Si 0.20 -0.33 1.85"], "next_state_found": {"method": "HSE06", "higher_by_eV": {"HSE06": 1.07}, "net_spin_μB": 0, "structure": "One C lies 0.31 Å from a 4-fold site of Si, with 3 N at 1.43 to 1.49 Å. One O lies between the sites, with 1 N at 1.41 Å and 1 Si at 1.93 Å. Those two atoms are 2.57 Å apart."}}, {"method": "HSE06", "charge": -1, "stable_for_fermi_levels_eV": null, "net_spin_μB": 1, "structure": "One O lies between the sites, with 1 C at 1.21 Å, 6 N at 2.25 to 2.89 Å and 3 Si at 2.75 to 2.88 Å. One C lies between the sites, with 1 O at 1.21 Å and 2 N at 1.42 to 1.43 Å. A 4-fold site of Si is empty, 2.48 Å from the O and 1.46 Å from the C. Those two atoms are 1.21 Å apart. Its largest moments, in μB, are 0.78 on N.", "energy_eV": {"HSE06": -170.091}, "of_which_Kumagai_Oba_correction_eV": 0.226}, {"method": "HSE06", "charge": -2, "stable_for_fermi_levels_eV": [2.67, 5.29], "net_spin_μB": 0, "structure": "One O lies between the sites, with 1 C at 1.21 Å, 6 N at 2.24 to 2.90 Å and 3 Si at 2.75 to 2.87 Å. One C lies between the sites, with 1 O at 1.21 Å and 2 N at 1.42 to 1.43 Å. A 4-fold site of Si is empty, 2.47 Å from the O and 1.45 Å from the C. Those two atoms are 1.21 Å apart.", "energy_eV": {"HSE06": -167.899}, "of_which_Kumagai_Oba_correction_eV": 0.886, "nearest_atoms": ["O -1.03 0.60 -0.15", "C -0.14 -0.10 0.29", "N 0.77 0.40 1.25", "N -0.24 -1.49 0.00", "N 2.65 -1.62 -0.11", "N 1.27 0.58 -1.72"]}, {"method": "HSE06", "charge": -3, "stable_for_fermi_levels_eV": null, "net_spin_μB": 1, "structure": "One O lies between the sites, with 1 C at 1.26 Å, 7 N at 2.32 to 2.88 Å and 4 Si at 2.65 to 2.93 Å. One C lies between the sites, with 1 O at 1.26 Å, 2 N at 1.48 Å and 1 Si at 2.15 Å. A 4-fold site of Si is empty, 2.59 Å from the O and 1.64 Å from the C. Those two atoms are 1.26 Å apart. Its largest moments, in μB, are 0.41 on C and 0.20 on O.", "energy_eV": {"HSE06": -162.297}, "of_which_Kumagai_Oba_correction_eV": 1.901}, {"method": "HSE06", "charge": -4, "stable_for_fermi_levels_eV": [5.29, 5.76], "net_spin_μB": 0, "structure": "One O lies between the sites, with 1 C at 1.23 Å, 6 N at 2.33 to 2.89 Å and 4 Si at 2.69 to 2.85 Å. One C lies between the sites, with 1 O at 1.23 Å, 1 N at 1.43 Å and 1 Si at 1.92 Å. A 4-fold site of Si is empty, 2.60 Å from the O and 1.98 Å from the C. Those two atoms are 1.23 Å apart.", "energy_eV": {"HSE06": -157.318}, "of_which_Kumagai_Oba_correction_eV": 3.389, "nearest_atoms": ["O -1.00 0.60 0.16", "C -0.30 -0.05 -0.60", "N 0.92 0.46 -1.15", "N 2.79 -1.65 0.40", "Si -0.77 -1.89 -0.92", "N 1.39 0.53 2.04", "N 0.02 -2.07 0.53"], "next_state_found": {"method": "HSE06", "higher_by_eV": {"HSE06": 0.07}, "net_spin_μB": 0, "structure": "One O lies between the sites, with 2 Si at 1.72 to 1.77 Å. One C lies 0.99 Å from a 4-fold site of Si, with 2 N at 1.35 to 1.40 Å and 1 Si at 2.08 Å. Those two atoms are 2.54 Å apart. Of the host's other atoms, these have drawn together: Si–Si from 3.05 to 2.47 Å and Si–N from 3.11 to 1.81 Å."}}, {"method": "HSE06", "charge": -5, "stable_for_fermi_levels_eV": null, "net_spin_μB": 1, "structure": "One Si lies between the sites, with 1 O at 1.61 Å and 3 N at 1.73 to 1.75 Å. One O lies between the sites, with 2 Si at 1.61 to 1.86 Å. One C lies between the sites, with 2 N at 1.44 Å and 1 Si at 1.99 Å. A 4-fold site of Si is empty, 1.15 Å from the Si, 2.76 Å from the O and 2.47 Å from the C. A 4-fold site of Si is empty, 2.56 Å from the Si, 2.57 Å from the O and 1.02 Å from the C. The two empty sites are 3.05 Å apart. Of the host's other atoms, these have drawn together: Si–N from 3.11 to 1.77 Å. Its largest moments, in μB, are 0.66 on C and 0.10 on N.", "energy_eV": {"HSE06": -151.455}, "of_which_Kumagai_Oba_correction_eV": 4.926}, {"method": "HSE06", "charge": -6, "stable_for_fermi_levels_eV": [5.76, 5.78], "net_spin_μB": 0, "structure": "One Si lies between the sites, with 1 O at 1.61 Å, 3 N at 1.72 to 1.76 Å and 1 Si at 2.49 Å. One O lies between the sites, with 2 Si at 1.61 to 1.79 Å. One C lies between the sites, with 2 N at 1.49 to 1.55 Å and 2 Si at 1.86 to 1.88 Å. A 4-fold site of Si is empty, 1.19 Å from the Si, 2.79 Å from the O and 2.39 Å from the C. A 4-fold site of Si is empty, 2.58 Å from the Si, 2.68 Å from the O and 1.37 Å from the C. The two empty sites are 3.05 Å apart. Of the host's other atoms, these have drawn together: Si–N from 3.11 to 1.76 Å. Of the host's other atoms, these have drawn apart: N–Si from 1.73 to 2.41 Å and Si–N from 1.74 to 2.74 Å.", "energy_eV": {"HSE06": -145.791}, "of_which_Kumagai_Oba_correction_eV": 6.959, "nearest_atoms": ["Si 0.49 0.76 0.42", "O 1.73 -0.26 0.46", "C -1.39 -0.61 -0.45", "N -0.41 0.36 -1.01", "N -1.94 -1.92 -1.07", "N 1.02 2.40 0.48", "N -0.38 0.36 1.90", "Si 2.00 -2.02 0.51", "N -2.00 2.46 0.50", "Si -3.20 -0.78 -0.85", "Si -0.79 -1.22 1.23", "N 0.59 -1.88 -2.57", "N 0.35 -2.37 0.74", "Si 0.36 -4.13 0.56"], "next_state_found": {"method": "HSE06", "higher_by_eV": {"HSE06": 0.65}, "net_spin_μB": 0, "structure": "One O lies between the sites, with 1 C at 1.22 Å, 5 N at 2.46 to 2.96 Å and 6 Si at 2.52 to 2.97 Å. One C lies between the sites, with 1 O at 1.22 Å, 2 Si at 1.89 to 1.94 Å and 2 N at 2.32 to 2.42 Å. A 4-fold site of Si is empty, 3.53 Å from the O and 2.71 Å from the C. Those two atoms are 1.22 Å apart. Of the host's other atoms, these have drawn together: Si–N from 3.11 to 1.77 Å."}}, {"method": "HSE06", "charge": -7, "stable_for_fermi_levels_eV": null, "net_spin_μB": 1, "structure": "One Si lies between the sites, with 3 N at 1.62 to 1.80 Å and 1 C at 1.86 Å. One O lies between the sites, with 1 C at 1.36 Å and 1 Si at 1.86 Å. One C lies between the sites, with 1 O at 1.36 Å and 2 Si at 1.86 to 1.91 Å. A 4-fold site of Si is empty, 2.53 Å from the Si, 4.21 Å from the O and 2.89 Å from the C. A 4-fold site of Si is empty, 1.07 Å from the Si, 3.54 Å from the O and 2.89 Å from the C. The two empty sites are 3.05 Å apart. Of the host's other atoms, these have drawn together: Si–N from 3.11 to 1.81 Å. Of the host's other atoms, these have drawn apart: N–Si from 1.73 to 2.27 Å. Its largest moments, in μB, are 0.58 on C and 0.16 on O.", "energy_eV": {"HSE06": -138.614}, "of_which_Kumagai_Oba_correction_eV": 9.64}], "search": {"charges_tried": [-8, -7, -6, -5, -4, -3, -2, -1, 0, 1, 2, 3, 4], "r2SCAN_relaxations_in_the_small_cell": 882, "r2SCAN_relaxations_in_the_main_cell": 89, "HSE06_relaxations": 39}, "host_crystal": {"lattice": "relaxed in r²SCAN", "primitive_cell_Å": ["0.0000 0.0000 -2.9056", "3.8027 -6.5865 0.0000", "-7.6055 0.0000 0.0000"], "atoms_Å": ["Si -4.0126 -3.9121 -2.1792", "Si 0.2099 -2.6744 -0.7264", "Si 1.3817 -5.4311 -0.7264", "Si -5.1844 -1.1554 -2.1792", "Si -2.2112 -1.5190 -2.1792", "Si -1.5916 -5.0676 -0.7264", "N -3.8027 -2.1955 -2.1792", "N 0.0000 -4.3910 -0.7264", "N -2.4278 -4.6168 -2.1792", "N -1.3750 -1.9697 -0.7264", "N -4.8211 -4.4109 -0.7264", "N 1.0184 -2.1756 -2.1792", "N 1.4094 -6.3806 -2.1792", "N -5.2121 -0.2059 -0.7264"], "static_permittivity_in_r2SCAN_xx_yy_zz": [7.7, 7.7, 7.7], "supercells": {"small": {"atoms": 84, "nearest_image_Å": 9.6}, "main": {"atoms": 168, "nearest_image_Å": 13.2, "matrix": [[0, 2, 1], [0, 1, -1], [-4, -1, 0]], "k_point": [0.105, -0.188, -0.292]}, "large": {"atoms": 336, "nearest_image_Å": 16.3}}}, "notes_on_the_results": {"notes_with_values_in_HSE06_unless_they_name_another_method": ["C_Si–O_i(+2) is metastable: in r²SCAN the same atoms are 1.15 eV lower as another defect, which isn't counted and wasn't itself searched. There: One N lies between the sites, with 1 N at 1.26 Å and 1 Si at 1.79 Å. One O lies 0.32 Å from a 3-fold site of N, with 3 Si at 1.72 to 2.07 Å and 1 N at 2.06 Å. One C lies 0.90 Å from a 4-fold site of Si, with 3 N at 1.37 to 1.39 Å.", "C_Si–O_i(+2) has another spin within 0.1 eV, so its spin is undecided.", "C_Si–O_i(0) is metastable: in r²SCAN the same atoms are 1.59 eV lower as another defect, which isn't counted and wasn't itself searched. There: One N lies between the sites, with 1 C at 1.28 Å, 1 N at 1.39 Å and 1 Si at 2.16 Å. One O lies on a 3-fold site of N, with 2 Si at 1.63 to 1.64 Å. One C lies 0.71 Å from a 4-fold site of Si, with 3 N at 1.28 to 1.40 Å.", "C_Si–O_i(-4) is metastable: in r²SCAN the same atoms are 0.50 eV lower as another defect, which isn't counted and wasn't itself searched. There: One N lies between the sites, with 1 C at 1.17 Å, 1 Si at 1.94 Å, 1 O at 2.39 Å and 1 N at 2.41 Å. One C lies between the sites, with 1 N at 1.17 Å and 1 Si at 2.10 Å. One O lies 0.48 Å from a 3-fold site of N, with 2 Si at 1.61 to 1.66 Å. A 4-fold site of Si is empty, 2.58 Å from the N, 2.70 Å from the C and 2.08 Å from the O.", "C_Si–O_i(-4) has more electrons than such parts usually hold, near the conduction band, so some may be the host's own.", "C_Si–O_i(-4) has a charge correction of 3.4 eV, so its energy is less sure.", "C_Si–O_i(-6) has more electrons than such parts usually hold, near the conduction band, so some may be the host's own.", "C_Si–O_i(-6) has a charge correction of 7.0 eV, so its energy is less sure.", "C_Si–O_i(-6) fits a point charge poorly, so its correction may be off by 0.3 eV, by a rough estimate.", "In HSE06, for Fermi levels from 0.00 to 1.62 eV, the atoms of C_Si–O_i are lowest at the charge +1, by up to 1.54 eV, with an atom on or near another's site. That is taken as another defect and isn't counted, so the charges that are given as stable there are only metastable. There: One O lies 0.31 Å from a 3-fold site of N, with 2 Si at 1.63 to 1.64 Å. One C lies 0.65 Å from a 4-fold site of Si, with 3 N at 1.28 to 1.40 Å. One N lies 0.98 Å from a 3-fold site of N, with 1 C at 1.28 Å and 1 N at 1.28 Å. Its largest moments, in μB, are 0.46 on N, 0.22 on N and 0.11 on C.", "In r²SCAN, at some Fermi levels, the atoms of C_Si–O_i are lower as another defect of charge 0, which isn't counted. There: One N lies between the sites, with 1 C at 1.28 Å, 1 N at 1.39 Å and 1 Si at 2.16 Å. One O lies on a 3-fold site of N, with 2 Si at 1.63 to 1.64 Å. One C lies 0.71 Å from a 4-fold site of Si, with 3 N at 1.28 to 1.40 Å.", "C_Si–O_i(+2) has a state in which atoms of the host have joined or left their sites, which isn't counted, whether the host or a guest holds the further holes. It would lie under the less positive charges for a Fermi level below 0.27 eV. The state that is given lies 0.37 eV above it.", "C_Si(-4) is metastable: in r²SCAN the same atoms are 0.20 eV lower as another defect, which isn't counted and wasn't itself searched. There: One N lies between the sites, with 1 C at 1.28 Å, 2 Si at 1.79 to 2.11 Å and 1 N at 2.21 Å. One C lies 0.39 Å from a 3-fold site of N, with 1 N at 1.28 Å and 2 Si at 1.79 to 1.83 Å. A 4-fold site of Si is empty, 2.39 Å from the N and 1.98 Å from the C. Those two atoms are 1.28 Å apart.", "C_Si(-4) has more electrons than such parts usually hold, near the conduction band, so some may be the host's own.", "C_Si(-4) has a charge correction of 3.4 eV, so its energy is less sure.", "C_Si(+2) has a state in which atoms of the host have joined or left their sites, which isn't counted, whether the host or a guest holds the further holes. It would lie under the less positive charges for a Fermi level below 0.19 eV.", "O_i(-2) has more of the host's atoms off their sites than at 0, so its further carriers may be held by the rearranged host as much as by the defect."]}, "run_times": ["search of many r²SCAN relaxations, four at a time, in the small cell, 17 runs (84 to 85 atoms): 692 to 1,702 s each on 16 vCPUs (AMD EPYC).", "r²SCAN relaxation, in the main cell, 90 runs: 46 to 289 s each on 8 vCPUs (AMD EPYC, Intel Xeon).", "HSE06 band edges, in the primitive cell (14 atoms): 13 s on 32 vCPUs (AMD EPYC).", "r²SCAN band edges, in the primitive cell, 2 runs (14 atoms): 4 to 16 s each on 32 vCPUs (AMD EPYC).", "HSE06 relaxation, in the main cell, 40 runs: 5 to 23 s each on one H100.", "r²SCAN relaxation, in the large cell: 35 s on 32 vCPUs (AMD EPYC).", "r²SCAN relaxation, in the large cell, 5 runs: 5 to 6 s each on one H100.", "PBE0 relaxation, in the main cell, 6 runs: 5 to 6 s each on one H100.", "PBE0 band edges, in the primitive cell (14 atoms): 11 s on 32 vCPUs (AMD EPYC)."]}